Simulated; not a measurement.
{"formula": "InAl3P4", "space_group": "P-43m", "property": "a dopant's or impurity's charge states, levels and formation energy", "of": {"defect": "Ni on In's site"}, "series": ["Guests on In's site in InAl3P4 (P-43m)", "Ni on In's site in different crystals"], "results": {"r²SCAN": {"method": {"name": "r²SCAN supercell at one k-point, searched from several starting structures in PBEsol, corrected for its size, and set against HSE06's band edges", "program": "VASP 6.6.1 for the supercells and the alignment of the band edges, and our DFT code for the host's permittivities, gap in HSE06 and competing phases, with our own scripts for the search, the relaxations and the size correction", "known_error": "As it's run here, against 45 measured levels of 3d metals on a site (19 in Si or Ge), this method was 0.21 eV off on average, or 17% of the gap (101% at worst), and mostly too high, where guessing mid-gap is 24% off. Any that it didn't find in the gap (8) count as at its edge. That missed our pass mark, since it often mistook the change from one guest to another. As it's run here, 30 levels of 3d metals were 0.19 eV from measured ones on average, or 22% of their mean depth, and mostly too high. Any that it didn't find in the gap (1) count as at its edge. The tests of the method as it's run here weren't blind: the calculation, and our rules for which values count, were refined after results on those cases had been seen, though nothing was fitted to them. With earlier builds and no larger supercell, a blind test passed our mark on 28 levels of Ti to Cu, nearly all in tetrahedral semiconductors, whose depths were 0.18 eV from measured ones on average (21% of the mean depth), though both in gaps of over 3.5 eV were 0.8 eV too high. Formation energies were checked only for 8 interstitial 3d metals in Si, and were 0.43 eV (16%) from measured ones on average, and mostly too low.", "formation_energies": "They are VASP's, all lowered by 0.05 eV, which is our DFT code's difference from it on single points at a charge of −1, each with its own elements. That is because VASP's PAW files here are lighter."}, "values": {"host_band_gap_in_HSE06_eV": 2.4, "stable_charges": [1, 0, -1, -2], "transition_levels": [{"charges": "+1/0", "above_valence_band_eV": 0.05, "below_conduction_band_eV": 2.35}, {"charges": "0/-1", "above_valence_band_eV": 1.01, "below_conduction_band_eV": 1.4}, {"charges": "-1/-2", "above_valence_band_eV": 2.17, "below_conduction_band_eV": 0.24}], "formation_energy_with_fermi_level_at_valence_band_top_eV": {"+3": 2.78, "+1": 1.92, "0": 1.97, "-1": 2.97, "-2": 5.14, "-3": 8.06}, "formation_energy_with_fermi_level_in_mid_gap_eV": 1.77, "growth_for_these_energies": {"favours_the_defect": "most", "chemical_potentials_from_elements_at_0_K_eV": {"Ni": -0.66, "In": -0.45}, "in_equilibrium_with": ["the phases into which the crystal would decompose, in its place", "solid InP from the Materials Project", "solid NiP₂ from the Materials Project", "solid Ni₅P₄ from the Materials Project"]}, "unpaired_electrons": {"+1": null, "0": 3, "-1": 2, "-2": 1}, "capture_of_a_carrier": {"charge_before": 0, "captures": "electron", "zero_phonon_line_eV": 1.39, "relaxation_energy_eV": 0.21, "mean_phonon_energy_meV": 39, "huang_rhys_factor": 5.6, "classical_barrier_to_nonradiative_capture_eV": 1.62, "emission_peak_if_radiative_eV": 1.18, "emission_width_at_300_K_eV": 0.27}}, "bader_charges": {"method": "Bader's partition of r²SCAN's density in our DFT code, on VASP's structures and spins, in units of e. They are usually much smaller than formal charges.", "by_the_cell's_charge": {"+1": {"guest": 0.39, "atom_that_it_replaces": 0.95, "nearest_neighbours": [{"element": "P", "count": 4, "mean_charge": -1.6, "in_the_perfect_crystal": -1.89}]}, "0": {"guest": 0.48, "atom_that_it_replaces": 0.95, "nearest_neighbours": [{"element": "P", "count": 4, "mean_charge": -1.76, "in_the_perfect_crystal": -1.89}]}, "−1": {"guest": 0.47, "atom_that_it_replaces": 0.95, "nearest_neighbours": [{"element": "P", "count": 4, "mean_charge": -1.89, "in_the_perfect_crystal": -1.89}]}, "−2": {"guest": 0.3, "atom_that_it_replaces": 0.95, "nearest_neighbours": [{"element": "P", "count": 4, "mean_charge": -1.99, "in_the_perfect_crystal": -1.89}]}}}, "second_code": {"method": "Our DFT code repeated the stable states in r²SCAN as single points on VASP's structures and spins, with its own PAW files and its own energies of the elements. It then searched each for a lower electronic state, with the spin free and the atoms held. The structures, the band edges, any change in a larger supercell and any hydrogen-like estimate are taken from the first calculation, so those aren't checked.", "levels_above_valence_band": {"(+1/0)": {"VASP_eV": 0.05, "dft_eV": 0.04, "difference_as_percent_of_the_gap": -0.1}, "(0/−1)": {"VASP_eV": 1.01, "dft_eV": 1.0, "difference_as_percent_of_the_gap": -0.5}, "(−1/−2)": {"VASP_eV": 2.17, "dft_eV": 2.18, "difference_as_percent_of_the_gap": 0.5}}, "formation_energy_from_the_elements_in_mid_gap": {"VASP_eV": 1.61, "dft_eV": 1.56, "difference_as_percent": -2.9}, "search_by_charge": {"+1": "It found no state more than 0.05 eV lower.", "0": "It found no state more than 0.05 eV lower.", "−1": "It found no state more than 0.05 eV lower.", "−2": "It found no state more than 0.05 eV lower."}}}, "HSE06": {"method": {"name": "HSE06 supercell at one k-point, with the atoms relaxed from where r²SCAN left them after a search in PBEsol, and also from where the other hybrid did, and corrected for its size", "program": "Our DFT code, after the semilocal runs in VASP 6.6.1, with our own scripts for the search, the relaxations and the size correction", "known_error": "As it's run here, against 45 measured levels of 3d metals on a site (19 in Si or Ge), this method was 0.18 eV off on average, or 16% of the gap (101% at worst), where guessing mid-gap is 24% off. Any that it didn't find in the gap (7) count as at its edge. That missed our pass mark, since it often mistook the change from one guest to another. As it's run here, 30 levels of 3d metals were 0.18 eV from measured ones on average, or 21% of their mean depth. Any that it didn't find in the gap (5) count as at its edge. The tests of the method as it's run here weren't blind: the calculation, and our rules for which values count, were refined after results on those cases had been seen, though nothing was fitted to them."}, "values": {"host_band_gap_eV": 2.4, "stable_charges": [0, -1, -2], "transition_levels": [{"charges": "0/-1", "above_valence_band_eV": 0.59, "below_conduction_band_eV": 1.81}, {"charges": "-1/-2", "below_conduction_band_eV": 0.24}]}}, "DD-RSH-CAM": {"method": {"name": "DD-RSH-CAM supercell at one k-point, with the atoms relaxed from where r²SCAN left them after a search in PBEsol, and also from where the other hybrid did, and corrected for its size", "program": "Our DFT code, after the semilocal runs in VASP 6.6.1, with our own scripts for the search, the relaxations and the size correction", "known_error": "As it's run here, against 42 measured levels of 3d metals on a site (19 in Si or Ge), this method was 0.23 eV off on average, or 19% of the gap (89% at worst), where guessing mid-gap is 24% off. Any that it didn't find in the gap (7) count as at its edge. That missed our pass mark, since it often mistook the change from one guest to another. It gave no value for 3 more. As it's run here, 27 levels of 3d metals were 0.44 eV from measured ones on average, or 51% of their mean depth. We count that as a miss. Any that it didn't find in the gap (7) count as at its edge. It gave no value for 3 more, which may be the harder ones. The tests of the method as it's run here weren't blind: the calculation, and our rules for which values count, were refined after results on those cases had been seen, though nothing was fitted to them."}, "values": {"host_band_gap_eV": 2.55, "stable_charges": [0, -1], "transition_levels": [{"charges": "0/-1", "above_valence_band_eV": 0.3, "below_conduction_band_eV": 2.25}]}}}, "formation_energy_from_the_elements_in_mid_gap": {"about": "The guest comes from its element at 0 K, and any atom that it replaces returns to its own, so no compound limits their chemical potentials. The Fermi level is in the middle of HSE06's gap, and each method has its own lowest charge there. The elements have r²SCAN's structures and magnetic orders in each method, but for weak moments and moves worth under 0.05 eV, and any change that r²SCAN found in a larger supercell is added in each. Unless it's noted otherwise, the r²SCAN and rev-vdW-DF2 values are VASP's, shifted by our DFT code's difference from it on single points in r²SCAN. The HSE06 value comes from the same code and supercells as its levels, with no dispersion forces. The rev-vdW-DF2 value comes from single points in VASP on r²SCAN's structures and spins, at each charge within 0.5 eV of the lowest in r²SCAN. HSE06's and rev-vdW-DF2's formation energies haven't been checked against measurements. HSE06's value rests on elemental Ni, and a hybrid is poorly suited to a magnetic metal.", "r²SCAN": {"program": "VASP, shifted towards our DFT code", "charge": -1, "energy_eV": 1.56}, "HSE06": {"program": "our DFT code", "charge": -1, "energy_eV": 0.97, "by_charge_with_fermi_level_at_valence_band_top_eV": {"0": 1.58, "−1": 2.17, "−2": 4.34}}, "rev-vdW-DF2": {"program": "VASP, shifted towards our DFT code", "charge": -1, "energy_eV": 1.44}, "agreement": {"on_the_sign": "they agree", "spread_eV": 0.59, "spread_as_percent_of_the_mean_size": 45}}, "explaining_quantities": {"about": "These are for the first supercell, and the charges that came out stable, except those whose energy is only an estimate. Each functional relaxes from the last one's structure, and stops once it's predicted to gain under 8 meV more (16 in r²SCAN, after its first step), so distances may be a few hundredths of an Å off its own minimum, or still the last one's. One k-point can split bonds that should be equal, by as much as 6% for a soft centre in a narrow gap, and so a splitting of that size doesn't show a real distortion. A guest's move off its site may be false too. Orbitals are Kohn–Sham ones at the supercell's one k-point, which misses the band edges, and count from that functional's own valence-band top with no correction for the cell's charge, so they aren't transition levels. The nearest atoms needn't all be bonded.", "host_band_edges_on_r²SCAN's_structure_with_the_mean_potentials_aligned": {"r²SCAN": {"valence_band_top_eV": 0.0, "conduction_band_bottom_eV": 2.06}, "HSE06": {"valence_band_top_eV": -0.28, "conduction_band_bottom_eV": 2.12}}, "host_static_permittivity_in_r²SCAN_principal_values": [10.2, 10.2, 10.2], "r²SCAN": {"moments_and_shares": "within VASP's atomic spheres", "nearest_atoms_of_the_replaced_atom_Å": {"P": [2.52, 2.52, 2.52, 2.52]}, "by_charge": {"+1": {"is_settled": false, "nearest_atoms_Å": {"P": [2.25, 2.26, 2.26, 2.26]}, "guest_off_its_site_Å": 0.02, "largest_move_of_a_host_atom_Å": 0.29, "the_cell's_moment_μB": 2, "moment_on_the_guest_μB": 0.92, "highest_filled_orbital": {"eV": -0.23, "percent_on_the_guest": 24}, "lowest_empty_orbital": {"eV": 0.04, "percent_on_the_guest": 38}}, "0": {"nearest_atoms_Å": {"P": [2.29, 2.29, 2.29, 2.29]}, "guest_off_its_site_Å": 0.01, "largest_move_of_a_host_atom_Å": 0.24, "the_cell's_moment_μB": 3, "moment_on_the_guest_μB": 1.35, "highest_filled_orbital": {"eV": -0.15, "percent_on_the_guest": 26}, "lowest_empty_orbital": {"eV": 0.71, "percent_on_the_guest": 66}}, "-1": {"nearest_atoms_Å": {"P": [2.28, 2.28, 2.31, 2.31]}, "guest_off_its_site_Å": 0.13, "largest_move_of_a_host_atom_Å": 0.29, "the_cell's_moment_μB": 2, "moment_on_the_guest_μB": 1.22, "highest_filled_orbital": {"eV": 0.49, "percent_on_the_guest": 60}, "lowest_empty_orbital": {"eV": 1.43, "percent_on_the_guest": 77}}, "-2": {"nearest_atoms_Å": {"P": [2.29, 2.29, 2.29, 2.29]}, "guest_off_its_site_Å": 0.03, "largest_move_of_a_host_atom_Å": 0.26, "the_cell's_moment_μB": 1, "moment_on_the_guest_μB": 0.77, "highest_filled_orbital": {"eV": 1.4, "percent_on_the_guest": 80}, "lowest_empty_orbital": {"eV": 2.05, "percent_on_the_guest": 84}}}}, "HSE06": {"moments_and_shares": "Hirshfeld's and Voronoi's, in our DFT code", "nearest_atoms_of_the_replaced_atom_Å": {"P": [2.52, 2.52, 2.52, 2.52]}, "by_charge": {"0": {"nearest_atoms_Å": {"P": [2.31, 2.31, 2.31, 2.31]}, "guest_off_its_site_Å": 0.01, "largest_move_of_a_host_atom_Å": 0.22, "the_cell's_moment_μB": 3, "moment_on_the_guest_μB": 1.6, "highest_filled_orbital": {"eV": -0.32, "percent_on_the_guest": 6}, "lowest_empty_orbital": {"eV": 1.3, "percent_on_the_guest": 46}}, "-1": {"nearest_atoms_Å": {"P": [2.34, 2.34, 2.36, 2.37]}, "guest_off_its_site_Å": 0.11, "largest_move_of_a_host_atom_Å": 0.22, "the_cell's_moment_μB": 2, "moment_on_the_guest_μB": 1.54, "highest_filled_orbital": {"eV": 0.0, "percent_on_the_guest": 20}, "lowest_empty_orbital": {"eV": 2.37, "percent_on_the_guest": 60}}, "-2": {"nearest_atoms_Å": {"P": [2.32, 2.33, 2.33, 2.35]}, "guest_off_its_site_Å": 0.05, "largest_move_of_a_host_atom_Å": 0.22, "the_cell's_moment_μB": 1, "moment_on_the_guest_μB": 0.92, "highest_filled_orbital": {"eV": 1.04, "percent_on_the_guest": 51}, "lowest_empty_orbital": {"eV": 2.95, "percent_on_the_guest": 2}}}}, "DD-RSH-CAM": {"moments_and_shares": "Hirshfeld's and Voronoi's, in our DFT code", "nearest_atoms_of_the_replaced_atom_Å": {"P": [2.52, 2.52, 2.52, 2.52]}, "by_charge": {"0": {"nearest_atoms_Å": {"P": [2.39, 2.4, 2.41, 2.5]}, "guest_off_its_site_Å": 0.02, "largest_move_of_a_host_atom_Å": 0.13, "the_cell's_moment_μB": 3, "moment_on_the_guest_μB": 1.96, "highest_filled_orbital": {"eV": -0.35, "percent_on_the_guest": 5}, "lowest_empty_orbital": {"eV": 0.55, "percent_on_the_guest": 11}}, "-1": {"nearest_atoms_Å": {"P": [2.4, 2.4, 2.42, 2.42]}, "guest_off_its_site_Å": 0.09, "largest_move_of_a_host_atom_Å": 0.16, "the_cell's_moment_μB": 2, "moment_on_the_guest_μB": 1.86, "highest_filled_orbital": {"eV": -0.2, "percent_on_the_guest": 6}, "lowest_empty_orbital": {"eV": 3.04, "percent_on_the_guest": 4}}}}}, "structure": {"host": {"relaxed_in": "r²SCAN", "relaxed_by": "our DFT code", "cell": {"a": 5.579}, "sites": [["In", "1a", 0, 0, 0], ["Al", "3c", 0, 0.5, 0.5], ["P", "4e", 0.261, 0.261, 0.261]], "starting_structure": "an ordered model of a disordered alloy, made by putting other elements into a structure from the Materials Project or the Crystallography Open Database and relaxing it with the learned potential PET-OMat"}, "defect_in_r²SCAN": {"supercell_vectors_Å": [[-5.579, -5.579, 5.579], [-5.579, 5.579, 5.579], [-5.579, 0.0, -11.159]], "the_16_nearest_atoms_from_the_guest_by_charge_Å": {"+1, not settled": [["P", 1.33, 1.24, 1.33], ["P", -1.34, 1.24, -1.32], ["P", 1.34, -1.24, -1.33], ["P", -1.35, -1.23, 1.33], ["Al", 0.04, -2.72, 2.74], ["Al", -0.04, -2.72, -2.74], ["Al", -2.75, -2.71, -0.04], ["Al", 2.75, -2.71, 0.04], ["Al", 0.03, 2.71, -2.76], ["Al", 2.76, 2.72, -0.04], ["Al", -0.04, 2.72, 2.76], ["Al", -2.76, 2.72, 0.05], ["Al", 2.79, -0.03, 2.78], ["Al", -2.79, -0.03, -2.79], ["Al", -2.8, 0.04, 2.8], ["Al", 2.8, 0.03, -2.81]], "0": [["P", 1.32, 1.32, 1.32], ["P", -1.32, 1.32, -1.32], ["P", 1.33, -1.32, -1.32], ["P", -1.33, -1.32, 1.32], ["Al", 0.01, -2.74, 2.74], ["Al", -0.01, -2.74, -2.74], ["Al", -0.02, 2.75, 2.75], ["Al", -2.75, -2.75, -0.01], ["Al", 2.75, -0.01, 2.74], ["Al", -2.75, -0.01, -2.75], ["Al", 2.75, -2.75, 0.01], ["Al", 0.02, 2.74, -2.75], ["Al", -2.75, 2.75, 0.02], ["Al", 2.75, 2.75, -0.02], ["Al", -2.75, 0.01, 2.76], ["Al", 2.75, 0.01, -2.77]], "-1": [["P", 1.38, -1.17, -1.37], ["P", -1.39, -1.16, 1.38], ["P", -1.3, 1.42, -1.27], ["P", 1.28, 1.42, 1.29], ["Al", 0.02, -2.59, -2.73], ["Al", -0.03, -2.59, 2.75], ["Al", 2.75, -2.6, -0.02], ["Al", -2.76, -2.59, 0.04], ["Al", -2.73, 0.15, -2.71], ["Al", 2.72, 0.15, 2.73], ["Al", 2.78, 0.12, -2.78], ["Al", -0.01, 2.84, -2.71], ["Al", 2.72, 2.85, 0.01], ["Al", 0.0, 2.85, 2.73], ["Al", -2.78, 0.12, 2.79], ["Al", -2.73, 2.85, 0.01]], "-2": [["P", -1.37, -1.27, 1.32], ["P", 1.31, -1.29, -1.36], ["P", 1.31, 1.31, 1.35], ["P", -1.36, 1.29, -1.33], ["Al", 2.69, 2.72, 0.03], ["Al", 2.7, -2.71, -0.06], ["Al", -0.08, -2.7, 2.71], ["Al", -0.05, 2.7, -2.72], ["Al", 0.0, 2.72, 2.72], ["Al", -2.74, 2.71, -0.03], ["Al", 0.03, -2.71, -2.74], ["Al", 2.72, 0.06, 2.74], ["Al", -2.75, -2.71, 0.04], ["Al", 2.73, -0.04, -2.76], ["Al", -2.76, 0.05, -2.75], ["Al", -2.78, -0.03, 2.74]]}}}, "notes": {"on all the methods": ["Charges from +3 to −3 were calculated, in a supercell of 48 atoms whose images lie 9.7 Å apart. There, at one mean-value k-point, away from Γ, VASP relaxed 51 defect structures with PBEsol, and then, with r²SCAN, the best at each charge that the defect held. A relaxation stops, often at its first step in the second functional, once it is predicted to gain under 4 meV more in the first or 8 meV in the second (16 after its first step), and that gain is counted. One that runs out of steps may have up to 50 meV left. The size correction (after Kumagai and Oba) uses a static permittivity of 10.2. Of the structures in PBEsol, 20 began from random distortions, at charges of +2, +1, 0, −1 and −2. Where PBEsol left other forms near the best there, the lowest few were relaxed in r²SCAN too. That stage found no clearly lower state that is counted.", "With r²SCAN, VASP also ran the states that are stable or nearly so in a larger supercell, of 96 atoms whose images lie 13.7 Å apart, but at a charge of +1, a carrier that was held in the first cell didn't stay localised there by our test, which can be too strict. So they all keep the first cell's energies, of which that state's is less sure than usual.", "Only the nearest neighbours are listed, so longer bonds may be left out.", "Every value leaves out spin–orbit coupling, which in r²SCAN narrows the host's gap by 0.04 eV (2%).", "The host was relaxed with its symmetry kept. On a coarser k-mesh that both codes took, VASP's gap with the supercell's PAW files differs from our DFT code's in HSE06 by +0.001 eV (+0.1%), and in DD-RSH-CAM by +0.004 eV (+0.1%).", "DD-RSH-CAM's share of exact exchange comes from the electronic permittivity in r²SCAN, and wasn't made self-consistent. Fitted to the screening in the random-phase approximation on r²SCAN's bands, its inverse range is 1.23 Å⁻¹.", "The search can still miss a lower structure. In 91 settled defects of a random sample, twelve further random starting structures at each charge that they held lowered the least energy at some Fermi level by over 0.1 eV in 11, in r²SCAN's first supercell. The median of those falls was 0.4 eV (17% of the gap), and the largest 1.9 eV. Counting unstable charges too, 27 of 424 states fell by over 0.1 eV. This record's values include no such further random structures.", "To scale any error here, 0.1 eV is 4.2% of this crystal's gap in HSE06. The tests and other runs of ours that the methods' notes cite mostly used earlier builds of the programs."], "on r²SCAN": ["Aligned by the mean electrostatic potential, HSE06's valence-band top lies 0.28 eV below r²SCAN's, and its conduction-band bottom 0.06 eV above r²SCAN's, whose gap is 2.06 eV with the supercell's settings. Unless it is said below, a deep level stays put while those edges move, so its depth changes by that edge's shift.", "At a charge of −1, with two unpaired electrons and 79% of the atoms' spin on one Ni, it has 4 P at 2.28 to 2.31 Å, where In had 4 P at 2.52 Å. At a charge of −2, with one unpaired electron and 88% of the atoms' spin on one Ni, it has 4 P at 2.29 Å, where In had 4 P at 2.52 Å. At a charge of 0, with three unpaired electrons and 65% of the atoms' spin on one Ni, it has 4 P at 2.29 Å, where In had 4 P at 2.52 Å. At a charge of +1, with two unpaired electrons and 66% of the atoms' spin on one Ni, it has 4 P at 2.26 Å, where In had 4 P at 2.52 Å.", "These energies put the crystal 12 meV per atom above its competing phases of other formulas, which is within the functional's error, so it is taken as level with them, which narrows the chemical potentials' range or fixes them.", "At a charge of 0 the defect can capture an electron from the conduction-band bottom, which frees 1.39 eV. The atoms then move, by 1.5 amu^½ Å in mass-weighted distance, and give 0.21 eV to phonons, so the emission peaks at 1.18 eV. Of that relaxation, 0.05 eV is the correction for the cell's size, mostly for the ions' polarisation beyond it. The motion and its forces are only those within the cell. By the forces that set off that motion, the phonons' mean energy is 39 meV, and so the Huang–Rhys factor is 5.6. That makes the band 0.21 eV wide at half its height in the cold, and 0.27 eV at 300 K. The two states' parabolas cross 1.6 eV up, which is the classical barrier to capture without light. Any error in HSE06's gap passes into these energies. Stiff modes rule the phonons' mean energy, so the Huang–Rhys factor is a lower bound. This isn't the light of a transition within Ni's own d or f shells, which wasn't calculated. In our tests of an earlier version of this method in GaN, emission peaks were 0.15 to 0.9 eV too low, or 4 to 26% of its gap.", "Where Ni has a partly filled d or f shell, its levels are less sure, since r²SCAN misplaces such a shell. The spin isn't settled, since with no unpaired electrons the charge of +1 lies only about 0.14 eV higher than with two. That near the conduction-band bottom, and at so high a charge, (−1/−2) may not lie in the gap at all, given the error of the correction for the cell's size.", "At a charge of +3 and +2, where it isn't stable, the last carriers may be the band's own, which only so small a cell holds near the defect. The size correction reaches 2.0 eV, so the energy at a charge of −3 is less sure. The level (+1/0) lies inside r²SCAN's own valence band, and would leave the gap if it moved with that edge to HSE06's. The level (+1/0) lies so near the valence-band top that the charge +1 may not be stable. HSE06 often makes so wide a gap too narrow, by a few tenths of an eV or, in the widest, by over 2 eV, so levels may lie further from one edge or both than is given, and one just inside the true gap may be missed. The edges' error also passes into the formation energies of charged states, and of those with a shallow or localised carrier.", "The chemical potentials rest on energies at 0 K in r²SCAN, by our DFT code, of the elements, the host and any competing phases, each relaxed within its symmetry and searched for lower magnetic states in small cells. Those phases were picked from lists of known and predicted crystals by earlier calculations and learned potentials' estimates, so one may have been missed. Unmeasured cells that seem to be only the host with a little of the guest weren't counted."], "on HSE06": ["Our DFT code then relaxed the perfect cell and nine of the defect's structures in HSE06, on the same lattice. The perfect cell's atoms moved by up to 0.01 Å, which gained 0.00 eV, and the defect's structures were given the same moves beforehand. The valence-band top and the gap of 2.40 eV are HSE06's by our DFT code for the crystal's own cell, whose atoms were relaxed likewise, but on a k-mesh and with its symmetry kept. That hardly changed the gap.", "At each structure's end our DFT code searched for a lower electronic state, with the net spin free. The atoms were held in that search, so it can miss a state that is lower only once they have moved. For the states that count it found none more than 0.03 eV lower.", "At a charge of 0 the defect was also relaxed from the structure and spin that it has in DD-RSH-CAM, which gave no clearly lower state that it holds tightly.", "No positive state was found to be stable in the gap (though the crossing (+1/0) lies only 0.27 eV inside the valence band).", "Counting from the valence-band top, the study from r²SCAN's energies, in the same gap, has (+1/0) at 0.05 eV; (0/−1) at 1.01 eV; (−1/−2) at 2.17 eV.", "At a charge of −1, with two unpaired electrons and 77% of the atoms' spin on one Ni, it has 4 P at 2.34 to 2.37 Å, where In had 4 P at 2.52 Å. At a charge of 0, with three unpaired electrons and 53% of the atoms' spin on one Ni, it has 4 P at 2.31 Å, where In had 4 P at 2.52 Å. At a charge of −2, with one unpaired electron and 90% of the atoms' spin on one Ni, it has 4 P at 2.33 Å, where In had 4 P at 2.52 Å.", "The defect's own relaxation in HSE06 gained 0.02 eV at +3, 0.03 eV at +2, 0.03 eV at +1, 0.02 eV at 0, 0.08 eV at −1, 0.04 eV at −2 and 0.01 eV at −3.", "Of that relaxation, 0.05 eV is the correction for the cell's size, mostly for the ions' polarisation beyond it. The motion and its forces are only those within the cell. By the forces that set off that motion, the phonons' mean energy is 40 meV, and so the Huang–Rhys factor is 5.6. That makes the band 0.22 eV wide at half its height in the cold, and 0.28 eV at 300 K. The two states' parabolas cross 2.8 eV up, which is the classical barrier to capture without light. Any error in HSE06's gap passes into these energies. Stiff modes rule the phonons' mean energy, so the Huang–Rhys factor is a lower bound. This isn't the light of a transition within Ni's own d or f shells, which wasn't calculated. This hybrid's light, as it's calculated here, wasn't checked against measurement.", "Where Ni has a partly filled d or f shell, its levels are less sure, since its starting structures and spins come from semilocal functionals, and a hybrid too can misplace such a shell. That near the conduction-band bottom, and at so high a charge, (−1/−2) may not lie in the gap at all, given the error of the correction for the cell's size.", "HSE06 often makes so wide a gap too narrow, by a few tenths of an eV or, in the widest, by over 2 eV, so levels may lie further from one edge or both than is given, and one just inside the true gap may be missed."], "on DD-RSH-CAM": ["Our DFT code then relaxed the perfect cell and ten of the defect's structures in DD-RSH-CAM, on the same lattice. The perfect cell's atoms hardly moved. The valence-band top and the gap of 2.55 eV are DD-RSH-CAM's by our DFT code for the crystal's own cell, whose atoms were relaxed likewise, but on a k-mesh and with its symmetry kept. That hardly changed the gap. DD-RSH-CAM's share of exact exchange falls from 100% at short range to 13% at long range, which is the inverse of the crystal's electronic permittivity, and is half way between at 0.4 Å.", "At each structure's end our DFT code searched for a lower electronic state, with the net spin free. The atoms were held in that search, so it can miss a state that is lower only once they have moved. At a charge of −3 that search didn't finish.", "At a charge of +1 the defect was also relaxed from the structure and spin that it has in HSE06, which gave no clearly lower state that it holds tightly. At a charge of 0 the defect was also relaxed from the structure and spin that it has in HSE06, which gave no clearly lower state that it holds tightly.", "No positive state was found to be stable in the gap (though the crossing (+1/0) lies only 0.16 eV inside the valence band).", "Counting from the valence-band top, the study from r²SCAN's energies, in HSE06's gap of 2.4 eV, has (+1/0) at 0.05 eV; (0/−1) at 1.01 eV; (−1/−2) at 2.17 eV. That puts (+1/0) 2.35 eV, (0/−1) 1.39 eV and (−1/−2) 0.23 eV below HSE06's conduction-band bottom.", "At a charge of −1, with two unpaired electrons and 93% of the atoms' spin on one Ni, it has 4 P at 2.41 Å, where In had 4 P at 2.52 Å. At a charge of 0, with three unpaired electrons and 65% of the atoms' spin on one Ni, it has 4 P at 2.39 to 2.50 Å, where In had 4 P at 2.52 Å.", "In DD-RSH-CAM some of the charge is in a band at a charge of +3, so that state is left out.", "The defect's own relaxation in DD-RSH-CAM gained 0.72 eV at +2, 0.58 eV at +1, 0.37 eV at 0, 0.29 eV at −1, 0.11 eV at −2 and 0.01 eV at −3.", "Of that relaxation, 0.04 eV is the correction for the cell's size, mostly for the ions' polarisation beyond it. The motion and its forces are only those within the cell. By the forces that set off that motion, the phonons' mean energy is 39 meV, and so the Huang–Rhys factor is 4.8. That makes the band 0.20 eV wide at half its height in the cold, and 0.25 eV at 300 K. The two states' parabolas cross 5.8 eV up, which is the classical barrier to capture without light. Any error in DD-RSH-CAM's gap passes into these energies. Stiff modes rule the phonons' mean energy, so the Huang–Rhys factor is a lower bound. This isn't the light of a transition within Ni's own d or f shells, which wasn't calculated. This hybrid's light, as it's calculated here, wasn't checked against measurement.", "Where Ni has a partly filled d or f shell, its levels are less sure, since its starting structures and spins come from semilocal functionals, and a hybrid too can misplace such a shell.", "The search can miss holes that are trapped on separate anions, and the hybrid was given a further start for them only where its notes say so, on one choice of atoms. So a state with several holes may lie lower than any here, by some tenths of an eV or more, which would move or add levels on the valence band's side."]}, "run_times": ["HSE06 single point, with a search for lower states, in our DFT code, 2 runs (48 atoms): 131 to 323 s each on 8 vCPUs (AMD EPYC, Intel Xeon).", "HSE06 relaxation, with a search for lower states, in our DFT code, 10 runs (48 atoms): 135 to 752 s each on 8 vCPUs (AMD EPYC, Intel Xeon).", "HSE06 band edges of the host in our DFT code, 2 runs (8 atoms): 6 to 10 s each on 16 vCPUs (AMD EPYC, Intel Xeon).", "HSE06 relaxation of the host's own cell in our DFT code (8 atoms): 13 s on 8 vCPUs (AMD EPYC).", "DD-RSH-CAM single point, with a search for lower states, in our DFT code, 2 runs (48 atoms): 297 to 1,012 s each on 8 vCPUs (Intel Xeon).", "DD-RSH-CAM relaxation, with a search for lower states, in our DFT code, 12 runs (48 atoms): 64 to 3,643 s each on 8 vCPUs (AMD EPYC, Intel Xeon).", "DD-RSH-CAM band edges of the host in our DFT code, 2 runs (8 atoms): 11 to 21 s each on 16 vCPUs (Intel Xeon).", "DD-RSH-CAM relaxation of the host's own cell in our DFT code (8 atoms): 36 s on 8 vCPUs (Intel Xeon).", "HSE06 single point of a reference in our DFT code, 2 runs (1 atoms): 24 to 94 s each on 8 vCPUs (AMD EPYC).", "r²SCAN single point, with a search for lower states, in our DFT code, 5 runs (48 atoms): 44 to 111 s each on 8 vCPUs (AMD EPYC, Intel Xeon).", "r²SCAN single point of a reference in our DFT code, 2 runs (1 atoms): 4 to 11 s each on 8 vCPUs (AMD EPYC, Intel Xeon)."]}